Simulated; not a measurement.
{"formula": "TlInSe2", "space_group": "I4/mcm", "property": "relaxed structure and ground state", "method": {"name": "r²SCANh", "program": "dft", "in_general": "The crystal is relaxed with density functional theory in a plane-wave PAW code, using r²SCANh, a hybrid of r²SCAN with a tenth of exact exchange, with spin. DFT starts from a learned potential's guess (PET-MAD or PET-OMat) where that lies near the starting structure, and from the starting structure too where the guess goes far. A few collinear magnetic orders are tried wherever a moment survives, and the relaxation keeps the starting symmetry unless such an order lowers it. All this is at 0 K, for perfectly ordered crystals, without zero-point energy, spin–orbit coupling, a Hubbard U or long-range dispersion forces. Here r²SCAN relaxes each crystal first and searches its magnetic orders. r²SCANh then relaxes it again on a coarser k-mesh, and its energy is corrected to the usual mesh by the change that r²SCAN shows between the two. That leaves an error of about 2 meV per atom in an insulator, and up to 20 in a metal. Where both functionals give a crystal no moments and a gap of over 0.15 eV, and r²SCAN shows that the coarser mesh displaces its structure, that is corrected in the same way.", "caveats": ["Spin–orbit coupling, which is left out, may narrow this gap. In our tests on 202 insulators with thallium, pooled over methods from PBE and r²SCAN to hybrids and G₀W₀, it took 0.15 eV off the gap in the median, and up to 1.0."]}, "values": {"volume_Å3_per_atom": 28.75, "density_g_per_cm3": 6.89, "formation_energy_eV_per_atom": -0.706, "band_gap_eV": 1.45, "least_direct_gap_eV": 1.45, "magnetic_order": "none"}, "structure": {"cell": {"a": 8.17, "c": 6.892}, "sites": [["Tl", "4a", 0, 0, 0.25], ["In", "4b", 0, 0.5, 0.25], ["Se", "8h", 0.1702, 0.6702, 0]], "relaxed_in": "r²SCANh", "starting_structure": "a measured one from the Crystallography Open Database", "before_relaxation": {"space_group": "I4/mcm", "cell": {"a": 8.064, "c": 6.833}, "sites": [["Tl", "4a", 0, 0, 0.25], ["In", "4b", 0, 0.5, 0.25], ["Se", "8h", 0.174, 0.674, 0]]}}, "measured": ["Measured at an unlisted temperature: a = 8.064 Å and c = 6.833 Å (Banys et al., Materials Letters 9, 269, 1990; COD 1537727). The relaxed volume is 3.5% larger. In the measured cell, the relaxed fractional coordinates put every atom within 0.05 Å of its measured place."], "notes_on_the_results": {"notes": ["Relaxed TlInSe₂: space group I4/mcm, 8 atoms in the primitive cell, 28.75 Å³ per atom, 6.89 g/cm³", "Neighbours: Tl has 2 Tl at 3.45 Å and 8 Se at 3.49 Å [TlSe₈ square antiprism]. In has 4 Se at 2.61 Å [InSe₄ tetrahedron, angles 98 to 116°]. Se has 2 In at 2.61 Å (82° apart) and 4 Tl at 3.49 Å. The shortest In–In distance is 3.45 Å.", "Formation energy: −0.706 eV per atom, from hcp Tl (space group P6_3/mmc), tetragonal In (space group I4/mmm) and trigonal Se (space group P3_121).", "Magnetism: no moments.", "r²SCAN had relaxed the crystal to 28.85 Å³ per atom.", "Band gap (r²SCANh): 1.45 eV, direct, at the zone-boundary point k = (1, 0, 0). Spin–orbit coupling, which is left out, may narrow this gap. In our tests on 202 insulators with thallium, pooled over methods from PBE and r²SCAN to hybrids and G₀W₀, it took 0.15 eV off the gap in the median, and up to 1.0. On this structure r²SCAN's gap is 1.03 eV, and direct. Here k is in the reciprocal axes of the conventional cell."]}, "run_times": {"this_calculation": ["r²SCAN single point, 3 runs (8 atoms): from 5 s (3×3×3 k-mesh) to 18 s (6×6×6 k-mesh) on 4 vCPUs, summing to 41 s.", "r²SCAN relaxation, 2 runs (8 atoms, 6 steps): 27 s (45 k-points) and 71 s (192 k-points) on 4 vCPUs (Intel Xeon).", "r²SCANh relaxation (8 atoms, 3×3×3 k-mesh, 4 steps): 56 s on 16 vCPUs (AMD EPYC).", "r²SCAN single point with band energies, 2 runs (8 atoms, 45 k-points): 9 s (bands at 3 k-points) and 16 s (bands at 34 k-points) on 4 vCPUs (Intel Xeon).", "r²SCANh single point with band energies (8 atoms, 4×4×4 k-mesh, bands at 1 k-point): 24 s on 16 vCPUs (AMD EPYC).", "Together these used 32 vCPU-minutes."]}}